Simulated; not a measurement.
{"formula": "MoF4", "space_group": "Fmmm", "property": "magnetic ground state among collinear orders", "method": {"name": "r²SCAN+U+rVV10 (U = 2.7 eV on Mo)", "program": "dft", "known_error": "On oxides and halides with a U in our tests, it told rightly whether a magnet has a net moment or is an antiferromagnet in 158 of 184, missed measured ordered moments by 0.3 μB on average, and gave an order to 10 of 11 that really have none. Its competing phases and elements may have used any of our builds. Put on one zero, their energies agreed within 0.13 meV per atom in nine of ten, but about one magnetic run in fifty ended in another state."}, "notes": ["The moments are spins alone, and a site's is that within a sphere whose radius is about 0.4 of its atom's shortest bond. That holds only a third to three quarters of a 4d or 5d ion's spin.", "With a U, an order of the d orbitals can distort a crystal far more than it really does."], "caution": "Some of these results are doubtful; see the notes after them.", "values": {"magnetic_order": "antiferromagnetic", "kind_of_order_is_decided_in_this_method": true, "net_moment_μB_per_formula_unit": 0.0, "site_moments_μB": {"Mo": [1.03, -1.03]}, "list_of_orders": [{"order": "the ground state's order (spins opposed in all of the Mo–Mo pairs at 4.04 Å, all at 4.78 Å and none at 4.83 Å)", "energy_meV_per_magnetic_atom": -48}, {"order": "spins opposed in all of the Mo–Mo pairs at 4.04 Å, half at 4.78 Å and half at 4.83 Å", "energy_meV_per_magnetic_atom": -48}, {"order": "spins opposed in all of the Mo–Mo pairs at 4.04 Å, none at 4.78 Å and all at 4.83 Å", "energy_meV_per_magnetic_atom": -47}, {"order": "spins opposed in half of the Mo–Mo pairs at 4.04 Å, half at 4.78 Å and half at 4.83 Å", "energy_meV_per_magnetic_atom": -31}, {"order": "parallel spins", "energy_meV_per_magnetic_atom": 0}]}, "structure": {"cell": {"a": 5.615, "b": 5.776, "c": 7.725}, "sites": [["Mo", "4a", 0, 0, 0], ["F", "8e", 0.25, 0.25, 0], ["F", "8i", 0, 0, 0.2434]], "relaxed_in": "r²SCAN+U+rVV10 (U = 2.7 eV on Mo)", "starting_structure": "a calculated one from the Open Quantum Materials Database"}, "ground_state": {"method": "r²SCAN+U+rVV10", "program": "dft", "energy_above_hull_meV_per_atom": 42}, "notes_on_the_results": {"notes": ["By their coarse meshes of k-points, the list's energies can be several meV off.", "The crystal's relaxation began in space group I4/mmm with 5 atoms in the primitive cell, and didn't keep that symmetry.", "Another structure of this formula, one built by analogy with a form of CrF₄, in space group C2/c, lies 28 meV per atom below the crystal.", "Spins are opposed in all of the Mo–Mo pairs at 4.03 Å and in all at 4.77 Å. The spins form alternating (100) layers, 2.8 Å apart. In the usual tetragonal axes of the undistorted crystal, they are (110) layers. The pairs that F bridges at over 140° are Mo–F–Mo at 4.03 Å (180°), all opposed.", "This is the lowest state found from nine collinear starts. The list's distances and energies, per Mo, are from rougher runs with fewer k-points, on the structure relaxed from parallel spins. With the two compared states relaxed and with the full k-points, this state lies 48 meV per Mo below parallel spins. The list leaves out further states, from −25 up.", "The electrons with a U may settle in several states, and this is the lowest that a search found in this cell. The orbitals with a U have less symmetry than the starting structure, and the atoms were free to follow. A run that starts from free atoms' orbitals, with high parallel spins, ends instead in a metal. That lies 42 meV per atom above the lowest state that a search of the orbitals finds, with both on a starting guess that a learned potential had relaxed and DFT hadn't.", "The gap in r²SCAN+U+rVV10 may be too narrow, but a U on Mo or W can also open a gap in a crystal that is really a metal."]}}